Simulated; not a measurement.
{"formula": "YCu2Zn3", "space_group": "P6/mmm", "property": "orbital make-up of the electronic states", "method": {"name": "r²SCAN, with Löwdin's projections of the states", "program": "our DFT code", "known_error": "In our tests on 61 crystals, our DFT code and VASP agreed within 0.05 eV on a centre and 1 point on a share nine times in ten, but another choice of orbitals often changes a share by 10 to 60% of itself, and typically moves a centre by 0.1 eV, or by 0.3 for an early metal's d and 0.7 for a metal's p."}, "notes": ["Our DFT code projects the states on free atoms' orbitals, made orthogonal by Löwdin's method, and our own script averages over energy, so counts and shares are approximate.", "A shell's centre is the mean energy of the middle 80% of its filled states, over all its element's atoms, and its marks are the means around their 10% and 90% points. Its count includes its share of the bonds, so a formally empty shell has one too.", "In our tests against measurement (in arXiv:1505.05245 and arXiv:2007.11150), r²SCAN put the d states of Zn and Cd 1.6 to 3.2 eV too high.", "Energies are from the Fermi level, and states are counted down to −12 eV, or −17 for Y 4d and Zn 3d. A shell may have gaps between its marks, so its centre is a mean and needn't be a level. Weight in a distant band can pull a mark far out, and the centre too.", "Densities of states are of both spins, and are converged to about 5%, except beside narrow peaks and in dips. Those at the Fermi level are averaged over about 0.1 eV, so beside a steep edge they take in its tail.", "The d shell of Y is wide enough to take in part of the neighbours' states, so its weight in the filled states and at the Fermi level can be too high."], "caution": "Some of these results are doubtful; see the notes after them.", "structure": {"cell": {"a": 5.118, "c": 4.136}, "sites": [["Y", "1a", 0, 0, 0], ["Cu", "2c", "1/3", "2/3", 0], ["Zn", "3g", 0.5, 0, 0.5]], "relaxed_in": "r²SCAN", "starting_structure": "a calculated one from the Alexandria database"}, "values": {"filled_shells": {"Y 4d": {"electrons_per_atom": 2.6, "centre_eV": -2.11, "lower_mark_eV": -6.2, "upper_mark_eV": -0.2}, "Cu 3d": {"electrons_per_atom": 9.8, "centre_eV": -3.27, "lower_mark_eV": -4.0, "upper_mark_eV": -2.6}, "Zn 3d": {"electrons_per_atom": 10.0, "centre_eV": -7.45, "lower_mark_eV": -8.0, "upper_mark_eV": -7.0}}, "states_at_the_fermi_level_per_eV_per_atom": 0.44, "mean_states_per_eV_per_atom_in_ranges_from_the_fermi_level": {"−1.5 to 0 eV": 0.43, "−0.3 to 0 eV": 0.49, "0 to 0.3 eV": 0.39, "0 to 1.5 eV": 0.32}, "shares_at_the_fermi_level_percent": {"Y 4d": 42, "Cu 3d": 7, "Zn 3d": 1, "the rest": 50}, "states_at_the_fermi_level_per_eV_per_atom_of_its_element": {"Y 4d": 1.11, "Cu 3d": 0.095, "Zn 3d": 0.01}}, "ground_state": {"method": "r²SCAN", "program": "our DFT code", "energy_above_hull_meV_per_atom": 0, "magnetic_order": "none"}, "notes_on_the_results": {"notes": ["Within 1.5 eV of the Fermi level the density of states, per eV and atom and averaged over about 0.1 eV, is highest (0.55) at −0.40 eV. Within 1.5 eV of the Fermi level it is lowest (0.22) at +1.40 eV.", "The rest of the states lies in shells that aren't named, such as most elements' outer s, or in no orbital, as between the atoms. At the Fermi level it is so large that the named shells are a poor description. Most metals' empty p shells aren't projected on, so their neighbours' counts and shares take in part of that weight."]}, "run_times": {"this_property": ["Our DFT code, r²SCAN single point with density of states (6 atoms, 576 k-points, 3,600-point k-mesh for the density of states): 28 s on 4 vCPUs (AMD EPYC)."]}}